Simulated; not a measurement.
{"formula": "LaY2InC", "space_group": "P4/mmm", "property": "orbital make-up of the electronic states", "method": {"name": "r²SCAN, with Löwdin's projections of the states", "program": "our DFT code", "known_error": "In our tests on 61 crystals, our DFT code and VASP agreed within 0.05 eV on a centre and 1 point on a share nine times in ten, but another choice of orbitals often changes a share by 10 to 60% of itself, and typically moves a centre by 0.1 eV, or by 0.3 for an early metal's d and 0.7 for a metal's p."}, "notes": ["Our DFT code projects the states on free atoms' orbitals, made orthogonal by Löwdin's method, and our own script averages over energy, so counts and shares are approximate.", "A shell's centre is the mean energy of the middle 80% of its filled states, over all its element's atoms, and its marks are the means around their 10% and 90% points. Its count includes its share of the bonds, so a formally empty shell has one too.", "Energies are from the Fermi level, and states are counted down to −12 eV, or −17 for La 5d, Y 4d, In 5s, In 5p and C 2p. A shell may have gaps between its marks, so its centre is a mean and needn't be a level. Weight in a distant band can pull a mark far out, and the centre too.", "Densities of states are of both spins, and are converged to about 5%, except beside narrow peaks and in dips. Those at the Fermi level are averaged over about 0.1 eV, so beside a steep edge they take in its tail.", "The rest of the states lies in shells that aren't named, such as most elements' outer s, or in no orbital, as between the atoms. Most metals' empty p shells aren't projected on, so their neighbours' counts and shares take in part of that weight.", "The d shells of La and Y are wide enough to take in part of the neighbours' states, so their weight in the filled states and at the Fermi level can be too high.", "The f shell of La is empty in the free atom, so its count is mixed in from other states, and its weight in the filled states and at the Fermi level depends much on the projection.", "These states are calculated without spin–orbit coupling, which would split In 5p."], "structure": {"cell": {"a": 4.97, "c": 5.2}, "sites": [["La", "1a", 0, 0, 0], ["Y", "2e", 0, 0.5, 0.5], ["In", "1c", 0.5, 0.5, 0], ["C", "1b", 0, 0, 0.5]], "relaxed_in": "r²SCAN", "starting_structure": "a calculated one from the Alexandria database"}, "values": {"filled_shells": {"La 5d": {"electrons_per_atom": 2.1, "centre_eV": null, "lower_mark_eV": null, "upper_mark_eV": -0.4}, "La 4f": {"electrons_per_atom": 0.2, "centre_eV": -1.27, "lower_mark_eV": -4.3, "upper_mark_eV": -0.4}, "Y 4d": {"electrons_per_atom": 1.8, "centre_eV": null, "lower_mark_eV": null, "upper_mark_eV": -0.4}, "In 5s": {"electrons_per_atom": 1.2, "centre_eV": -5.08, "lower_mark_eV": -5.5, "upper_mark_eV": -4.1}, "In 5p": {"electrons_per_atom": 2.6, "centre_eV": -1.04, "lower_mark_eV": -2.7, "upper_mark_eV": -0.3}, "C 2p": {"electrons_per_atom": 3.3, "centre_eV": -1.86, "lower_mark_eV": -3.1, "upper_mark_eV": -0.7}}, "states_at_the_fermi_level_per_eV_per_atom": 0.21, "mean_states_per_eV_per_atom_in_ranges_from_the_fermi_level": {"−1.5 to 0 eV": 0.97, "−0.3 to 0 eV": 0.37, "0 to 0.3 eV": 0.22, "0 to 1.5 eV": 0.5}, "shares_at_the_fermi_level_percent": {"Y 4d": 45, "In 5p": 19, "La 5d": 17, "C 2p": 12, "La 4f": 2, "the rest": 4}, "states_at_the_fermi_level_per_eV_per_atom_of_its_element": {"La 5d": 0.18, "La 4f": 0.018, "Y 4d": 0.23, "In 5s": 0.002, "In 5p": 0.2, "C 2p": 0.13}}, "ground_state": {"method": "r²SCAN", "program": "our DFT code", "energy_above_hull_meV_per_atom": 46, "magnetic_order": "none"}, "notes_on_the_results": {"notes": ["Part of La 5d lies far down, among the s bands, which pull its lower mark down to −6.3 eV, and can pull its centre too, which comes out at −1.77 eV, so neither is given as a value.", "Part of Y 4d lies far down, among the s bands, which pull its lower mark down to −7.0 eV, and can pull its centre too, which comes out at −1.78 eV, so neither is given as a value.", "Within 1.5 eV of the Fermi level the density of states, per eV and atom and averaged over about 0.1 eV, is highest (1.29) at −0.95 eV. It stays above half of that from −1.53 to −0.28 eV, which reaches beyond those 1.5 eV. Within 1.5 eV of the Fermi level it is lowest (0.18) at +0.05 eV."]}, "run_times": {"this_property": ["Our DFT code, r²SCAN single point with density of states (5 atoms, 7×7×7 k-mesh, 13×13×13 k-mesh for the density of states): 26 s on 4 vCPUs (AMD EPYC)."]}}